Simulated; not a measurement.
{"material": "amorphous SiO₂/largely crystalline HfO₂ with an oxide layer of 50% Dy and 50% W", "family": "dipole layers between amorphous silica and largely crystalline hafnia", "design": {"dopant": "Dy", "codopant": "W", "share": 50}, "added_cations_1e14_per_cm2": {"Dy": 3.63, "W": 3.63}, "method": "Learned potentials made this structure. NEP89 quenched the two films, and PET-MAD relaxed them, and then, with every mass set to 25 u, melted the middle of the stack at 5000 K, held it at 3200 K for 4.5 ps, cooled it to 1400 K in 9 ps and then to 100 K, and relaxed it. r²SCAN in our DFT code at 500 eV (PAW, Γ point, dipole correction) then relaxed it for up to 12 steps, towards 0.12 eV/Å. Atoms tagged 0 stayed where the potentials put them, and those tagged 2 moved as one body. The undoped stacks' and crystalline oxides' values were calculated beforehand in our DFT code, with the same PAW files. A threshold shift is the vacuum step of a blank, which is the same stack with a layer of HfO₂, less this stack's. The learned potential is poor for open 4f shells, so it melted Y in place of Dy, and only the DFT relaxation tells the two apart. There Dy is trivalent, with its 4f electrons held in the core, so their levels are left out of the gap.", "check_against_measurements": "This method missed its check: for six elements, differences between mean shifts were 0.32 V off, where 0.25 was allowed and predicting no change gives 0.44. That supports a large change's direction, and not its size. The other quantities are unchecked. Measured with Dy alone, in other stacks: about −0.25 V from a 1 nm cap, of which an unknown share reached the interface (Van Elshocht et al., Journal of Vacuum Science and Technology B 27, 209, 2009). No measured shift was compared for W.", "limits": "There is no silicon channel, gate metal or fixed charge, and the layer was put at the interface by hand. The potentials have no explicit long-range electrostatics. PET-MAD's energies favour large dipoles more than r²SCAN's do, so it probably exaggerates differences between layers. The slab's free faces can set its gap. The melt's height is fixed by an assumed volume for each oxide, which the added thickness mostly repeats.", "note": "This is one small glass. Its step scatters from glass to glass by 0.6 to 1.2 V, depending on the layer, so only the mean of many is a prediction. A state's shares are as our DFT code divides it among the atoms, and another division would give other shares.", "caution": "Some of these results are doubtful; see the notes after them.", "zero_of_the_shifts": "The blank only adds HfO₂ to HfO₂, which should shift nothing, yet its vacuum step lies 0.26 ± 0.05 V from that of the stack with no layer, for an unknown cause. So the zero of these shifts is unsure by about that much, and those from the blank were mostly more negative than the measured ones.", "threshold_shift_of_all_cells_V": {"mean": -0.297, "standard_error": 0.073, "cells": 128, "mean_from_the_stack_with_no_layer": -0.032}, "r2SCAN": {"vacuum_step_hafnia_less_silica_eV": -0.449, "slab_gap_eV": 2.776, "highest_filled_state_shares": {"O": 0.95, "Si": 0.0, "Hf": 0.05, "Dy": 0.0, "W": 0.0}, "lowest_empty_state_shares": {"O": 0.4, "Si": 0.02, "Hf": 0.03, "Dy": 0.02, "W": 0.54}, "threshold_shift_V": -0.606, "largest_force_left_eV_per_angstrom": 1.166, "dopants": {"Dy": {"effective_coordination_number": 5.09, "oxygen_bond_angstrom": 2.242, "share_of_its_oxygens_on_Si": 0.1, "share_of_its_oxygens_on_Hf": 0.7}, "W": {"effective_coordination_number": 4.52, "oxygen_bond_angstrom": 1.835, "share_of_its_oxygens_on_Si": 0.2, "share_of_its_oxygens_on_Hf": 0.5}}, "Si_O_Si_bridges": 45, "oxygens_on_one_Si": 6, "O_O_bonds": 0}, "structure_from_the_learned_potentials": {"cell_angstrom": [10.5, 10.5, 30.0], "elements": "O Si O O O Si Si Si Si O O Si O O Si O O Si O O O Si O O O O O Si Si Si O O O O O Si O Si O Si O O O Si Si O O O Si Si O O Si O Si O O O O O O Si O O Si O O O O O O Si Hf O O Hf O Hf O Hf O O Hf O Hf O O O O O Hf Hf Hf O O Hf O O O Hf O Hf O Hf O O O O Hf Hf Hf Hf O Hf O O O Hf O O O O O Hf O Hf O O O O Hf O O O O Hf O O O O O Hf O O O Dy O O Dy O O W O O O O O W O O W O O O Dy O O W O Dy", "tags": "00010110100001111010110111100011010001011100000110011110100001100101011122221121112222111111222122112222111122111222211221212211111221112122221111111111111111111111111111", "positions_angstrom": [[9.705, 2.914, 5.332], [5.353, 4.503, 6.742], [2.316, 9.972, 5.856], [6.216, 3.964, 10.877], [0.91, 6.389, 7.672], [8.486, 5.949, 12.182], [2.691, 10.087, 11.791], [0.956, 6.766, 6.073], [2.183, 7.353, 11.62], [6.154, 0.969, 7.938], [7.594, 1.298, 5.77], [10.492, 2.656, 8.482], [0.578, 3.699, 7.386], [7.537, 8.68, 10.118], [4.387, 2.1, 11.387], [1.655, 7.309, 10.082], [2.021, 10.192, 10.331], [9.18, 1.547, 6.108], [5.387, 10.019, 10.064], [6.654, 5.392, 6.363], [0.991, 3.865, 11.805], [0.479, 9.107, 13.331], [1.204, 1.643, 8.86], [9.643, 9.754, 12.673], [6.881, 5.742, 12.581], [3.74, 0.756, 12.025], [8.997, 4.391, 12.132], [7.882, 5.614, 7.368], [3.874, 9.891, 6.393], [2.011, 6.292, 8.858], [9.038, 6.888, 13.329], [6.221, 6.369, 9.824], [5.508, 2.968, 6.225], [2.738, 5.87, 11.959], [10.183, 0.298, 5.758], [0.75, 9.684, 6.322], [4.953, 0.424, 5.69], [7.619, 7.169, 9.636], [9.308, 1.839, 7.707], [2.341, 4.486, 11.186], [9.965, 0.037, 10.134], [3.471, 3.412, 11.511], [0.666, 5.363, 5.25], [6.073, 1.426, 6.372], [3.725, 6.947, 6.555], [9.153, 5.271, 6.524], [5.13, 4.514, 8.363], [2.172, 4.84, 9.595], [10.009, 3.352, 11.429], [10.303, 4.247, 6.065], [4.221, 5.457, 6.098], [9.897, 3.328, 9.816], [0.86, 0.102, 9.294], [7.624, 0.349, 11.414], [6.285, 4.76, 9.494], [3.804, 10.355, 7.957], [9.704, 1.868, 12.005], [2.442, 7.147, 5.619], [4.506, 8.368, 6.318], [0.769, 9.697, 7.955], [0.193, 8.203, 5.856], [6.62, 9.636, 11.022], [3.292, 8.555, 11.83], [7.91, 7.113, 8.019], [4.909, 0.551, 8.907], [0.951, 7.745, 12.585], [7.689, 4.542, 8.59], [4.504, 1.852, 9.784], [3.37, 6.848, 8.152], [1.654, 10.196, 13.037], [8.699, 6.487, 10.654], [9.246, 0.376, 11.558], [0.944, 6.551, 24.312], [0.935, 2.548, 22.744], [0.943, 5.074, 22.928], [4.441, 1.297, 24.324], [7.348, 3.658, 14.301], [7.906, 3.929, 16.454], [2.693, 5.4, 24.744], [0.919, 2.241, 20.625], [7.932, 0.952, 18.909], [9.043, 2.126, 16.49], [6.191, 3.96, 23.218], [6.193, 0.148, 24.75], [0.94, 1.294, 24.324], [7.939, 10.327, 22.93], [9.689, 1.145, 20.761], [4.438, 0.998, 18.86], [2.838, 9.018, 21.017], [6.518, 2.116, 16.374], [0.864, 2.584, 17.075], [4.407, 2.347, 20.556], [7.942, 6.55, 24.314], [4.438, 7.797, 22.736], [0.941, 10.329, 22.922], [7.903, 7.704, 20.633], [2.69, 2.59, 24.698], [7.937, 2.55, 22.738], [4.806, 4.488, 13.93], [0.824, 9.929, 16.621], [6.194, 7.84, 24.692], [7.941, 1.298, 24.322], [4.442, 10.325, 22.935], [2.691, 3.958, 23.222], [2.607, 1.153, 20.577], [4.599, 10.107, 14.77], [2.609, 3.704, 21.086], [0.866, 1.124, 15.748], [6.191, 9.212, 23.22], [9.69, 9.214, 23.208], [2.735, 10.046, 19.252], [9.832, 4.789, 19.145], [6.253, 3.666, 21.019], [4.442, 6.544, 24.319], [2.685, 7.843, 24.689], [9.684, 2.594, 24.7], [7.937, 7.8, 22.729], [9.591, 10.105, 19.339], [9.732, 3.703, 20.901], [9.692, 5.405, 24.742], [4.441, 5.074, 22.929], [6.121, 6.642, 20.448], [9.692, 7.845, 24.679], [4.495, 7.837, 20.71], [4.438, 2.546, 22.739], [2.69, 9.211, 23.214], [2.959, 5.574, 17.78], [2.911, 2.895, 16.505], [9.517, 8.953, 21.017], [6.191, 9.07, 21.099], [6.189, 10.24, 19.286], [9.693, 0.15, 24.74], [6.192, 5.398, 24.742], [9.28, 9.955, 17.131], [2.772, 10.13, 17.143], [7.92, 2.323, 20.512], [2.687, 0.148, 24.743], [3.478, 6.136, 20.485], [7.941, 5.077, 22.927], [0.944, 7.799, 22.726], [6.188, 2.591, 24.693], [9.69, 3.962, 23.223], [1.3, 3.503, 19.013], [0.884, 9.228, 18.684], [10.123, 4.212, 17.224], [4.411, 0.997, 16.583], [8.005, 3.635, 18.805], [6.56, 8.095, 15.116], [4.117, 4.682, 16.123], [0.599, 1.196, 18.539], [6.031, 4.696, 17.002], [7.808, 0.701, 16.502], [4.498, 8.927, 19.026], [8.54, 6.188, 19.516], [0.985, 5.892, 19.66], [7.872, 0.035, 14.922], [6.03, 8.93, 12.379], [6.215, 4.03, 12.987], [4.096, 7.335, 14.328], [6.297, 10.249, 17.202], [2.568, 5.011, 19.448], [6.168, 1.217, 20.719], [5.6, 2.302, 12.484], [7.823, 8.931, 19.086], [8.683, 7.639, 15.247], [4.252, 3.81, 19.177], [8.396, 5.785, 16.109], [5.246, 8.612, 14.071], [0.274, 8.808, 14.937], [6.244, 4.939, 19.215]]}, "structure_after_r2SCAN": {"cell_angstrom": [10.5, 10.5, 30.0], "elements": "O Si O O O Si Si Si Si O O Si O O Si O O Si O O O Si O O O O O Si Si Si O O O O O Si O Si O Si O O O Si Si O O O Si Si O O Si O Si O O O O O O Si O O Si O O O O O O Si Hf O O Hf O Hf O Hf O O Hf O Hf O O O O O Hf Hf Hf O O Hf O O O Hf O Hf O Hf O O O O Hf Hf Hf Hf O Hf O O O Hf O O O O O Hf O Hf O O O O Hf O O O O Hf O O O O O Hf O O O Dy O O Dy O O W O O O O O W O O W O O O Dy O O W O Dy", "tags": "00010110100001111010110111100011010001011100000110011110100001100101011122221121112222111111222122112222111122111222211221212211111221112122221111111111111111111111111111", "positions_angstrom": [[9.705, 2.914, 5.332], [5.353, 4.503, 6.742], [2.316, 9.972, 5.856], [6.322, 3.912, 10.778], [0.91, 6.389, 7.672], [8.471, 6.077, 12.25], [2.581, 10.074, 11.786], [0.956, 6.766, 6.073], [2.098, 7.341, 11.61], [6.154, 0.969, 7.938], [7.594, 1.298, 5.77], [10.492, 2.656, 8.482], [0.578, 3.699, 7.386], [7.439, 8.778, 9.921], [4.3, 2.073, 11.338], [1.669, 7.328, 10.055], [1.97, 10.121, 10.302], [9.18, 1.547, 6.108], [5.26, 10.02, 10.093], [6.654, 5.392, 6.363], [1.032, 3.672, 11.779], [0.267, 9.072, 13.173], [1.204, 1.643, 8.86], [9.454, 9.74, 12.516], [6.855, 5.793, 12.453], [3.548, 0.814, 12.015], [9.141, 4.594, 12.058], [7.882, 5.614, 7.368], [3.874, 9.891, 6.393], [2.011, 6.292, 8.858], [8.903, 6.858, 13.569], [6.241, 6.37, 9.816], [5.508, 2.968, 6.225], [2.587, 5.845, 11.989], [10.183, 0.298, 5.758], [0.75, 9.684, 6.322], [4.953, 0.424, 5.69], [7.612, 7.229, 9.628], [9.308, 1.839, 7.707], [2.298, 4.457, 11.171], [9.915, 0.128, 10.09], [3.522, 3.475, 11.413], [0.666, 5.363, 5.25], [6.073, 1.426, 6.372], [3.725, 6.947, 6.555], [9.153, 5.271, 6.524], [5.13, 4.514, 8.363], [2.125, 4.844, 9.593], [9.98, 3.387, 11.407], [10.303, 4.247, 6.065], [4.221, 5.457, 6.098], [9.892, 3.365, 9.79], [0.828, 0.109, 9.285], [7.506, 0.406, 11.269], [6.302, 4.78, 9.451], [3.804, 10.355, 7.957], [9.505, 1.942, 11.972], [2.442, 7.147, 5.619], [4.506, 8.368, 6.318], [0.769, 9.697, 7.955], [0.193, 8.203, 5.856], [6.564, 9.639, 10.942], [3.205, 8.539, 11.913], [7.91, 7.113, 8.019], [4.909, 0.551, 8.907], [0.776, 7.715, 12.453], [7.689, 4.542, 8.59], [4.446, 1.849, 9.74], [3.37, 6.848, 8.152], [1.456, 10.166, 12.941], [8.68, 6.733, 10.762], [9.113, 0.446, 11.476], [0.622, 6.981, 23.62], [0.614, 2.979, 22.052], [0.622, 5.504, 22.236], [4.12, 1.727, 23.633], [7.494, 3.683, 13.935], [7.76, 4.066, 16.002], [2.372, 5.83, 24.053], [0.602, 2.716, 19.946], [7.634, 1.225, 18.322], [8.765, 2.268, 16.0], [5.869, 4.39, 22.526], [5.872, 0.579, 24.059], [0.618, 1.724, 23.632], [7.618, 10.758, 22.238], [9.452, 1.512, 20.051], [4.166, 1.456, 18.176], [2.493, 9.491, 20.358], [6.269, 2.432, 15.943], [0.751, 2.925, 16.338], [4.13, 2.823, 19.854], [7.62, 6.98, 23.623], [4.116, 8.228, 22.045], [0.62, 10.759, 22.231], [7.512, 8.039, 20.001], [2.369, 3.021, 24.007], [7.615, 2.98, 22.047], [4.817, 4.481, 13.593], [0.576, 10.354, 16.11], [5.872, 8.27, 24.0], [7.619, 1.729, 23.631], [4.121, 10.755, 22.244], [2.37, 4.388, 22.531], [2.329, 1.643, 19.912], [4.389, 9.943, 14.421], [2.284, 4.166, 20.38], [0.59, 1.456, 15.046], [5.87, 9.642, 22.528], [9.369, 9.645, 22.517], [2.404, 10.529, 18.633], [9.47, 5.241, 18.27], [5.971, 4.082, 20.303], [4.12, 6.975, 23.628], [2.364, 8.273, 23.998], [9.362, 3.024, 24.009], [7.616, 8.23, 22.038], [9.264, 10.407, 18.721], [9.454, 4.09, 20.141], [9.371, 5.835, 24.05], [4.119, 5.504, 22.237], [5.671, 7.11, 19.559], [9.37, 8.275, 23.988], [4.095, 8.24, 20.024], [4.116, 2.976, 22.048], [2.368, 9.641, 22.523], [2.773, 6.115, 17.166], [2.74, 3.252, 15.841], [9.15, 9.319, 20.354], [5.838, 9.461, 20.431], [5.864, 10.607, 18.668], [9.371, 0.58, 24.048], [5.87, 5.829, 24.051], [8.927, 10.129, 16.47], [2.51, 10.517, 16.518], [7.652, 2.675, 19.868], [2.365, 0.578, 24.052], [2.914, 6.622, 19.927], [7.619, 5.507, 22.235], [0.622, 8.229, 22.034], [5.867, 3.021, 24.002], [9.368, 4.392, 22.532], [0.988, 3.939, 18.293], [0.579, 9.581, 18.098], [9.911, 4.408, 16.317], [4.157, 1.342, 15.952], [7.757, 3.854, 18.13], [6.525, 8.215, 14.977], [3.934, 5.146, 15.552], [0.455, 1.503, 17.777], [5.896, 5.046, 16.277], [7.495, 0.93, 15.893], [4.137, 9.383, 18.383], [8.165, 6.33, 19.334], [0.603, 6.362, 18.688], [7.436, 0.458, 14.242], [6.022, 8.832, 12.25], [6.25, 4.013, 12.721], [4.126, 7.099, 14.259], [5.966, 10.537, 16.587], [2.223, 5.47, 18.755], [5.848, 1.627, 20.061], [5.553, 2.253, 12.365], [7.501, 9.2, 18.398], [8.594, 7.784, 15.508], [3.973, 4.337, 18.504], [8.32, 6.077, 16.753], [5.172, 8.482, 13.895], [0.087, 8.831, 14.767], [6.09, 5.361, 18.485]]}, "notes_on_the_results": {"known_limit": "Where our DFT code holds a lanthanide's 4f shell in the core, it uses pslibrary's PAW files with an added f projector. That projector was set by agreement with VASP, so a repeat in VASP isn't wholly independent. "}, "run_times": ["melt and quench of 2 cells with the learned potential PET-MAD, 64 runs (170 atoms): 2,054 to 5,430 s each on 4 vCPUs (AMD EPYC, Intel Xeon).", "r²SCAN relaxation in our DFT code, 128 runs (170 atoms): 115 to 960 s each on 16 vCPUs (AMD EPYC, Intel Xeon).", "HSE06 single point in our DFT code, 4 runs (170 atoms): 704 to 1,156 s each on 16 vCPUs (AMD EPYC, Intel Xeon)."]}